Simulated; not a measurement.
{"fragment": "HN(CH3)2", "formula": "C2H7N", "face": "IrSi(011)", "about": "Part of a network of reactions for the thermal atomic layer deposition of IrSi on itself. The slab was cut from the crystal at rev-vdW-DF2's lattice (a = 5.556, b = 3.295, c = 6.265 Å), and is 7.4 Å thick, with its lowest 50% of atoms held and Si outermost. In rev-vdW-DF2 it had the lowest surface energy, by only 1 to 3%, of 38 endings of 9 low-index faces that aren't polar, each in its smallest cell, at chemical potentials midway between those of the film's equilibria with its two neighbouring solids. In rev-vdW-DF2's tests of this slab with Cl, CO and an adatom, a finer k-mesh than the energies' moved an energy of adsorption by up to 0.03 eV (1.6%), and more held layers by 0.07 eV (4.1%), where the percentages are of those energies' mean size.", "method": "Plane-wave PAW DFT. rev-vdW-DF2 made the structures and vibrations, from starts that learned potentials proposed, and r²SCAN+rVV10, optB88-vdW and RPBE are single points on those structures. optB88-vdW is close kin to rev-vdW-DF2, so their agreement shows little, and RPBE has no dispersion, so it binds large fragments too weakly. A star marks what is adsorbed. Each fragment is alone in its cell on a clean face, where a film that grows is crowded and rough. Energies are electronic, with no zero-point energy unless they say so. The slab is Ir48Si48, with its lowest 48 atoms held, in a cell of 1.57 nm² by 25 Å, with a dipole correction. Its k-mesh is 2×2 shifted for structures and 2×2 shifted for energies, which are extrapolated from a Gaussian smearing of 0.2 eV. Each energy had a search for lower electronic states. rev-vdW-DF2's also tested for a magnet, and the other methods have spin only where it found one. Free molecules and solids were relaxed in rev-vdW-DF2 too, in cells and meshes of their own, and each method has one cutoff for them and the slab. Atoms count as bonded within 1.22 times the sum of their covalent radii plus 0.1 Å, and hollows of different stacking aren't told apart. Wavenumbers are with the slab held still, so by the reduced mass the stretch of a bond to one of its atoms is too low, by up to about half where that atom is much the lighter.", "search": "The learned potential PET-MAD relaxed 112 starts, which were made by docking it at random sites. It then tried 64 changes to the lowest. Another learned potential relaxed 144 more starts. DFT relaxed 4 of the proposed structures.", "known_errors": ["Against 9 binding energies of H, O and small molecules on Ru, Rh and Ir, derived from measurements, the mean absolute error was 0.33 eV (29% of the mean size) in rev-vdW-DF2, 0.49 (43%) in r²SCAN+rVV10, 0.33 (29%) in optB88-vdW and 0.29 (25%) in RPBE. In rev-vdW-DF2, all of them were too strong. RPBE's error is mostly that of NH₃ and two alkanes, which it binds too weakly or not at all. In rev-vdW-DF2, 7 differences between them of over 0.2 eV (0.61 on average) were 25% off, and 100% had the right sign. So rev-vdW-DF2 missed our pass mark (0.2 eV and 25%, with differences under 50% off and 85% right in sign). Trends between faces are barely tested. No measured case had a halogen, a precursor or a large ligand, or was on Mo or a compound.", "A random 75 early fragments were searched again, about three times as hard and from another seed. In rev-vdW-DF2 that found a state over 0.1 eV lower (3% of a mean formation energy) in 6 of them, by at most 0.8 eV. The larger ones among them had had about 50 to 65 starts on PET-MAD, where later ones have 112."], "adsorption_energy_eV": {"reaction": "HN(CH3)2(g) → HN(CH3)2*", "rev-vdW-DF2": -1.71, "r²SCAN+rVV10": -1.98, "optB88-vdW": -1.7, "RPBE": -0.9, "range": "1.08 eV, 69% of their mean size (0.28 eV without RPBE)", "signs": "agree"}, "formation_energy_eV": {"reaction": "2 CH4(g) + NH3(g) → HN(CH3)2* + 2 H2(g)", "rev-vdW-DF2": 0.18, "r²SCAN+rVV10": 0.13, "optB88-vdW": 0.18, "RPBE": 1.29, "range": "1.16 eV, 261% of their mean size (0.05 eV without RPBE)", "signs": "agree"}, "desorption": {"about": "Whole, by detailed balance with an ideal gas, assuming that every collision sticks with no barrier, on 15 sites a nm². It may react sooner. The adsorbate's atoms vibrate harmonically on a rigid slab, with imaginary modes and those under 50 cm⁻¹ raised to that, which understates the entropy of what is loosely bound.", "°C": [200, 300, 400], "rev-vdW-DF2_zero_point_change_on_adsorbing_eV": 0.09, "free_energy_of_adsorption_at_10_Pa_eV": {"rev-vdW-DF2": [-0.39, -0.13, 0.12], "r²SCAN+rVV10": [-0.66, -0.4, -0.15], "optB88-vdW": [-0.37, -0.12, 0.14], "RPBE": [0.43, 0.68, 0.93]}, "log10_rate_constant_per_s": {"rev-vdW-DF2": [0.0, 2.9, 4.9], "r²SCAN+rVV10": [-2.9, 0.5, 2.9], "optB88-vdW": [0.1, 3.0, 5.0], "RPBE": [8.6, 10.0, 11.0], "range": [11.5, 9.5, 8.1], "range_without_RPBE": [3.0, 2.5, 2.1]}}, "in_rev-vdW-DF2": {"bonded": "N to 1 Si", "bonds_to_the_slab_Å": {"N5–Si(s)": [1.97]}, "own_bonds_Å": {"C1–N5": 1.49, "N5–C7": 1.49}, "bader_charge_e": 0.0, "bader_charges_e": {"C1": 0.28, "N5": -1.18, "C7": 0.28}, "work_function_eV": {"clean": 4.95, "with_it": 4.06}, "largest_move_of_a_slab_atom_Å": 0.08, "wavenumbers_cm-1": "45 75 79 205 223 239 248 402 443 861 994 1020 1029 1095 1200 1231 1378 1387 1411 1423 1437 1442 1448 2945 2949 3026 3031 3038 3041 3277", "structure_Å": "C1 0.00 0.00 2.74; H2 -0.76 -0.77 2.59; H3 -0.37 0.95 2.34; H4 0.22 0.10 3.81; N5 1.23 -0.39 2.01; H6 1.91 0.38 2.06; C7 1.86 -1.62 2.56; H8 2.79 -1.83 2.00; H9 2.08 -1.48 3.63; H10 1.17 -2.46 2.42; Si(s) 0.94 -0.46 0.06"}, "run_times": ["a search for a fragment's poses with the learned potential PET-MAD (106 atoms): 405 s on 16 vCPUs (AMD EPYC).", "relaxations with a learned potential, and not DFT (106 atoms): 27 s on one shared H100.", "rev-vdW-DF2 relaxation of a slab, 5 runs (96 to 106 atoms): 55 to 1,206 s each on 16 vCPUs (AMD EPYC, Intel Xeon).", "rev-vdW-DF2 single point on a slab, with a search for lower electronic states, 3 runs (96 to 106 atoms): 29 to 726 s each on 16 vCPUs (AMD EPYC, Intel Xeon).", "r²SCAN+rVV10 single point on a slab, with a search for lower electronic states, 2 runs (96 to 106 atoms): 116 to 270 s each on 16 vCPUs (AMD EPYC, Intel Xeon).", "optB88-vdW single point on a slab, with a search for lower electronic states, 2 runs (96 to 106 atoms): 31 to 41 s each on 16 vCPUs (AMD EPYC).", "RPBE single point on a slab, with a search for lower electronic states, 2 runs (96 to 106 atoms): 21 to 44 s each on 16 vCPUs (AMD EPYC, Intel Xeon).", "rev-vdW-DF2 force constants of an adsorbate by finite differences in the DFT code, 2 runs (106 atoms): 1,255 to 1,294 s each on 16 vCPUs (Intel Xeon)."]}